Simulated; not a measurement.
{"formula": "K2BaGeSe4", "space_group": "I-42m", "property": "orbital make-up of the electronic states", "method": {"name": "r²SCAN+rVV10, with Löwdin's projections of the states", "program": "our DFT code", "known_error": "In our tests on 61 crystals, our DFT code and VASP agreed within 0.05 eV on a centre and 1 point on a share nine times in ten, but another choice of orbitals often changes a share by 10 to 60% of itself, and typically moves a centre by 0.1 eV, or by 0.3 for an early metal's d and 0.7 for a metal's p."}, "notes": ["Our DFT code projects the states on free atoms' orbitals, made orthogonal by Löwdin's method, and our own script averages over energy, so counts and shares are approximate.", "A shell's centre is the mean energy of the middle 80% of its filled states, over all its element's atoms, and its marks are the means around their 10% and 90% points. Its count includes its share of the bonds, so a formally empty shell has one too.", "Energies are from the valence-band top, and states are counted down to −17 eV. A shell may have gaps between its marks, so its centre is a mean and needn't be a level. Weight in a distant band can pull a mark far out, and the centre too.", "The shares of the highest filled and the lowest empty state are means over any states that are degenerate with them. Those within 0.3 eV can differ, since a flatter band nearby can outweigh that state.", "The rest of the states lies in shells that aren't named, such as most elements' outer s, or in no orbital, as between the atoms. Most metals' empty p shells aren't projected on, so their neighbours' counts and shares take in part of that weight.", "The empty d shell of Ba is projected on for the shares, and not for the counts.", "The d shell of Ba is wide enough to take in part of the neighbours' states, so its weight in the filled states can be too high.", "These states are calculated without spin–orbit coupling, which would split Ba 5p and Se 4p.", "The remaining notes are on the crystal's structure and ground state.", "The gap in r²SCAN+rVV10 is typically 20 to 30% too narrow, by our tests."], "structure": {"cell": {"a": 7.823, "c": 7.757}, "sites": [["K", "4c", 0, 0.5, 0], ["Ba", "2a", 0, 0, 0], ["Ge", "2b", 0, 0, 0.5], ["Se", "8i", 0.1777, 0.1777, 0.3237]], "relaxed_in": "r²SCAN+rVV10", "starting_structure": "a calculated one, made by putting other elements into a structure from the Materials Project or the Crystallography Open Database and relaxing it with the learned potential PET-OMat"}, "values": {"filled_shells": {"K 3p": {"electrons_per_atom": 6.0, "centre_eV": -13.2, "lower_mark_eV": -13.4, "upper_mark_eV": -12.8}, "Ba 5p": {"electrons_per_atom": 6.0, "centre_eV": -12.51, "lower_mark_eV": -13.1, "upper_mark_eV": -11.4}, "Ge 4s": {"electrons_per_atom": 1.3, "centre_eV": -8.76, "lower_mark_eV": -13.5, "upper_mark_eV": -6.9}, "Ge 4p": {"electrons_per_atom": 2.3, "centre_eV": null, "lower_mark_eV": null, "upper_mark_eV": -2.5}, "Se 4p": {"electrons_per_atom": 4.9, "centre_eV": -1.39, "lower_mark_eV": -3.7, "upper_mark_eV": -0.4}}, "shares_within_0.3_eV_of_the_valence_band_top_percent": {"Se 4p": 96, "Ba 5d": 1, "the rest": 2}, "shares_within_0.3_eV_of_the_conduction_band_bottom_percent": {"Se 4p": 47, "Ge 4s": 35, "Ba 5d": 11, "the rest": 7}, "shares_of_the_highest_filled_state_percent": {"Se 4p": 98, "the rest": 2}, "shares_of_the_lowest_empty_state_percent": {"Se 4p": 43, "Ge 4s": 37, "Ba 5d": 13, "the rest": 8}}, "ground_state": {"method": "r²SCAN+rVV10", "program": "our DFT code", "energy_above_hull_meV_per_atom": 28, "magnetic_order": "none"}, "notes_on_the_results": {"notes": ["Part of Ge 4p lies far down, among the s bands, which pull its lower mark down to −12.0 eV, and can pull its centre too, which comes out at −4.83 eV, so neither is given as a value.", "The highest energy at which K 3p holds most of the states is −12.94 eV, with no empty range between that and the next filled states. The highest energy at which Ba 5p holds most of the states is −11.84 eV, and the next band begins 0.05 eV above that."]}, "run_times": {"this_property": ["Our DFT code, r²SCAN+rVV10 single point with density of states, 2 runs (8 atoms, 5×5×5 k-mesh, 10×10×10 k-mesh for the density of states): 30 to 43 s each on 16 vCPUs (Intel Xeon).", "Of these, the runs added for the analysis of the shells (methods run: r²SCAN+rVV10) used 8.0 vCPU-minutes.", "Of these, the runs added for the analysis of the band edges (methods run: r²SCAN+rVV10) used 11 vCPU-minutes.", "A calculation may also rest on runs that weren't added for it."]}}